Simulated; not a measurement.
{"guest": "Ga", "face": "hexagonal MoSi₂(10-11)", "about": "Ga in place of Mo, from the face inwards. That bears on whether it gathers at the face of a growing film of MoSi2, or is buried in it. The face was cut from the crystal with a = 4.61, c = 6.60 Å, with Si outermost.", "method": "Plane-wave PAW DFT in VASP 6.6.1, with its usual datasets at 450 eV. rev-vdW-DF2 made the structures, from the proposals of the learned potential PET-MAD. RPBE, BEEF-vdW and r²SCAN+rVV10 are single points on those, with all lengths scaled to each one's own lattice. The face is an ideal one, in a small cell with no other defect, and energies are electronic unless they say otherwise. The slab is Mo18Si40, 10.2 Å thick with its lowest 18 atoms held, in a cell of 0.71 nm² by 23.8 Å. Its k-mesh is 3×3 for structures and 4×4 shifted for energies, which are extrapolated from a Gaussian smearing of 0.2 eV, and have a dipole correction. The slab's runs have no spin, and each state was tested for a magnet from one start in rev-vdW-DF2. Against rev-vdW-DF2's, lengths are +0.5% in RPBE, +0.0% in BEEF-vdW, -0.5% in r²SCAN+rVV10. The guest is counted from GaH3 less 3/2 H2, in the gas, and the atom that it replaces from solid Mo, which needn't be in equilibrium with this compound.", "search": "One Mo atom was replaced in each of 4 of its planes. At each site, PET-MAD relaxed 32 starts up to 1.5 Å off the site, and DFT the lowest one or two that stayed within 2.4 Å of it and left the other atoms on theirs. Any structure in which whole planes of the film had slid was set aside, even if lower, since these values are for the unfaulted film. The guest may be lower between the atoms, on top of the face, or where a neighbour has filled the site, none of which is sought here, and nor is any barrier.", "known_errors": ["Our check against measurements, mostly quoted ones, had only lone atoms in pure metals, with no halogen and only two on a lattice site. It added the interstitials' zero-point energies. For the deepest H's energy against the enthalpy of solution in the bulk, in 14 cases (H), rev-vdW-DF2 was off by a mean 0.11 eV (24% of their mean size), and by 21% in the changes between them, which met our mark. The first figure is 42% in RPBE, 52% in BEEF-vdW and 23% in r²SCAN+rVV10. For the face's state against the deepest, beside the enthalpy of segregation, in 15 cases (C, S, Si and H), rev-vdW-DF2 was off by a mean 0.29 eV (23% of their mean size), and by 56% in the changes between them, which missed our mark. The first figure is 25% in RPBE, 25% in BEEF-vdW and 30% in r²SCAN+rVV10. Those on a lattice site were off by 0.70 eV (50%) and 0.75 eV (79%), against measurements that we had marked beforehand as weak.", "In random samples, the differences between a case's states and tops moved by a mean 0.01 eV (1% of their mean size) and at most 0.10 eV, in 174 cases, with two more k-points each way in rev-vdW-DF2. Lone atoms' formation energies then moved by a mean 0.01 eV (1% of their mean size) and at most 0.14 eV, in 171 cases. The Bader charges' grid wasn't tested.", "Our DFT code, a second code with its own datasets, differed on the energies between states and tops by a mean 0.02 eV (1% of their mean size) and at most 0.14 eV, in 122 cases, and in r²SCAN+rVV10 by a mean 0.02 eV (1% of their mean size) and at most 0.15 eV, in 122 cases. It didn't repeat the formation energies.", "On lattice sites, a larger slab moved those differences in rev-vdW-DF2 by a mean 0.11 eV (13% of their mean size) and at most 0.53 eV, in 18 cases, and the formation energies by a mean 0.09 eV (5% of their mean size) and at most 0.59 eV, in 20 cases.", "Between the atoms, a larger slab moved those differences in rev-vdW-DF2 by a mean 0.08 eV (4% of their mean size) and at most 0.37 eV, in 9 cases, and the formation energies by a mean 0.05 eV (4% of their mean size) and at most 0.20 eV, in 9 cases.", "With three times the starts, on the same potential, 1 of 119 states and 1 of 15 tops were new or over 0.05 eV lower."], "sites": [{"site_under_the_outermost_atoms_Å": 1.2, "the_guest_lies": "beside or over the vacancy, rather than in it", "formation_energy_eV": {"rev-vdW-DF2": 0.02, "RPBE": 0.42, "BEEF-vdW": 0.27, "r²SCAN+rVV10": 0.24, "range": "0.40 eV, 168% of their mean size", "signs": "too near zero to tell"}, "energy_over_that_at_4.6_Å_eV": {"rev-vdW-DF2": -2.33, "RPBE": -2.26, "BEEF-vdW": -2.36, "r²SCAN+rVV10": -2.39, "range": "0.13 eV, 6% of their mean size", "signs": "agree"}, "in_rev-vdW-DF2": {"move_off_the_site_Å": 1.25, "height_over_the_clean_face's_outermost_atoms_Å": -0.16, "nearest_neighbours_Å": {"Si": [2.59, 2.59, 2.8, 2.86], "Mo": [2.9]}, "bader_charge_e": 0.22, "largest_move_of_a_film_atom_Å": 0.32, "it_and_its_neighbours_Å": "Ga 0.00 0.00 -0.16; Si 1.43 2.13 -0.47; Si -0.60 -2.51 0.07; Si -1.81 2.13 0.02; Si 0.74 -1.78 -2.27; Mo 2.49 -0.02 -1.66"}}, {"site_under_the_outermost_atoms_Å": 1.7, "the_guest_lies": "beside or over the vacancy, rather than in it", "formation_energy_eV": {"rev-vdW-DF2": 0.05, "RPBE": 0.46, "BEEF-vdW": 0.36, "r²SCAN+rVV10": 0.27, "range": "0.41 eV, 144% of their mean size", "signs": "agree"}, "energy_over_that_at_4.6_Å_eV": {"rev-vdW-DF2": -2.3, "RPBE": -2.22, "BEEF-vdW": -2.27, "r²SCAN+rVV10": -2.36, "range": "0.14 eV, 6% of their mean size", "signs": "agree"}, "in_rev-vdW-DF2": {"move_off_the_site_Å": 2.15, "height_over_the_clean_face's_outermost_atoms_Å": 0.24, "nearest_neighbours_Å": {"Si": [2.47, 2.67, 2.75, 2.89, 2.97], "Mo": [2.74]}, "bader_charge_e": 0.24, "largest_move_of_a_film_atom_Å": 0.28, "it_and_its_neighbours_Å": "Ga 0.00 0.00 0.24; Si 0.87 -2.22 -0.41; Si -0.42 2.49 -0.63; Mo -2.25 0.71 -1.16; Si 2.01 1.85 0.00; Si -0.91 -1.25 -2.20; Si -2.36 -1.79 -0.03"}}, {"site_under_the_outermost_atoms_Å": 2.4, "the_guest_lies": "in the site", "formation_energy_eV": {"rev-vdW-DF2": 1.56, "RPBE": 1.93, "BEEF-vdW": 1.86, "r²SCAN+rVV10": 1.77, "range": "0.37 eV, 21% of their mean size", "signs": "agree"}, "energy_over_that_at_4.6_Å_eV": {"rev-vdW-DF2": -0.79, "RPBE": -0.75, "BEEF-vdW": -0.78, "r²SCAN+rVV10": -0.86, "range": "0.11 eV, 14% of their mean size", "signs": "agree"}, "in_rev-vdW-DF2": {"move_off_the_site_Å": 0.26, "height_over_the_clean_face's_outermost_atoms_Å": -2.41, "nearest_neighbours_Å": {"Si": [2.56, 2.57, 2.58, 2.59, 2.61, 2.67, 2.69, 2.69, 3.08], "Mo": [2.97, 3.0]}, "bader_charge_e": 0.17, "largest_move_of_a_film_atom_Å": 0.4, "it_and_its_neighbours_Å": "Ga 0.00 0.00 -2.41; Si 2.49 0.57 -2.20; Si -1.29 -0.42 -0.23; Si 1.11 0.09 -0.07; Si 1.27 0.21 -4.65; Si -0.11 2.39 -3.45; Si -1.32 -1.74 -3.95; Si -2.64 0.27 -2.81; Si 1.21 -2.19 -3.38; Mo 1.02 2.53 -1.24; Mo -1.25 0.70 -5.05; Si -1.43 2.10 -0.67"}}, {"site_under_the_outermost_atoms_Å": 4.6, "the_guest_lies": "in the site", "formation_energy_eV": {"rev-vdW-DF2": 2.35, "RPBE": 2.68, "BEEF-vdW": 2.63, "r²SCAN+rVV10": 2.63, "range": "0.33 eV, 13% of their mean size", "signs": "agree"}, "in_rev-vdW-DF2": {"move_off_the_site_Å": 0.07, "height_over_the_clean_face's_outermost_atoms_Å": -4.49, "nearest_neighbours_Å": {"Si": [2.6, 2.63, 2.67, 2.68, 2.68, 2.73, 2.81, 2.81, 2.83, 2.83], "Mo": [3.15, 3.16, 3.16, 3.17]}, "bader_charge_e": 0.27, "largest_move_of_a_film_atom_Å": 0.19, "it_and_its_neighbours_Å": "Ga 0.00 0.00 -4.49; Si 1.83 1.76 -3.94; Si -2.52 -0.72 -4.59; Si -0.04 -2.42 -3.35; Si -1.15 -0.33 -6.89; Si 1.89 -0.56 -2.67; Si 0.02 2.44 -5.73; Si 1.38 0.44 -6.90; Si 1.41 -2.09 -5.75; Si -1.39 2.16 -3.30; Si -1.36 -0.35 -2.03; Mo 0.52 1.39 -1.71; Mo 3.09 -0.27 -5.10; Mo -2.45 1.65 -5.63; Mo -1.10 -2.72 -5.69"}}], "doubts": ["Some of these results are doubtful; see the notes after them."], "notes_on_the_results": {"doubts": ["The state at 2.4 Å isn't the lowest that was found. A structure with one of the film's atoms moved by over 1.5 Å lies 0.85 eV lower, in rev-vdW-DF2 on the structures' mesh, and such structures weren't sought for themselves."]}, "run_times": ["rev-vdW-DF2 single points on a crystal at several volumes in VASP, 2 runs (1 to 9 atoms): 353 to 502 s each on 16 vCPUs (AMD EPYC, Intel Xeon).", "RPBE single points on a crystal at several volumes in VASP, 2 runs (1 to 9 atoms): 25 to 166 s each on 16 vCPUs (AMD EPYC, Intel Xeon).", "BEEF-vdW single points on a crystal at several volumes in VASP, 2 runs (1 to 9 atoms): 420 to 733 s each on 16 vCPUs (AMD EPYC).", "r²SCAN+rVV10 single points on a crystal at several volumes in VASP, 2 runs (1 to 9 atoms): 94 to 584 s each on 16 vCPUs (AMD EPYC).", "a search with the learned potential PET-MAD, 5 runs (58 atoms): 46 to 79 s each on 16 vCPUs (AMD EPYC, Intel Xeon).", "rev-vdW-DF2 relaxation of a slab in VASP, with the learned potential PET-MAD choosing the steps, 10 runs (58 atoms): 481 to 1,261 s each on 16 vCPUs (AMD EPYC, Intel Xeon).", "rev-vdW-DF2 single point on a slab in VASP, with Bader's charges by critic2, 5 runs (58 atoms): 377 to 584 s each on 16 vCPUs (AMD EPYC).", "RPBE, BEEF-vdW and r²SCAN+rVV10 single points on a slab in VASP, 5 runs (58 atoms): 2,014 to 2,668 s each on 16 vCPUs (AMD EPYC, Intel Xeon).", "rev-vdW-DF2 test for spin in VASP, 5 runs (58 atoms): 717 to 1,044 s each on 16 vCPUs (AMD EPYC).", "rev-vdW-DF2 relaxation of a molecule, and its single points in four functionals, in VASP, 2 runs (2 to 4 atoms): 132 to 321 s each on 16 vCPUs (AMD EPYC)."]}